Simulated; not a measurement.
{"material": "amorphous Hf₅₄Si₃₆Al₁₀ oxide", "family": "amorphous high-κ oxides", "design": {"base": "Hf", "second": "Al", "second_percent": 10, "third": "Si", "third_percent": 36, "fourth": null, "fourth_percent": 0, "nitrogen": 0}, "nominal_atomic_percent": {"Al": 3.39, "Hf": 18.31, "O": 66.1, "Si": 12.2}, "method": "One cell of this glass, which learned potentials quenched from the melt and DFT then relaxed. One cell's values scatter about the glass's. Springs kept the hot anions from pairing. So fast a quench leaves more disorder than a real glass has, and the composition may really crystallise or unmix. VASP then calculated the cells in r²SCAN+rVV10 at one k-point, without spin. A cell counts as relaxed if no force is over 0.15 eV/Å. A learned potential proposes how the ions follow a strain or a field, and directions in which it slides are pinned. That can leave one cell's modulus a fifth too high. The moduli are Voigt's averages, an upper bound. Neighbours are counted within 1.32 times the cation's usual distance to its three nearest anions, and their means are over the cations. The mean bond length averages each kind of bond's median. The formation energy is from the elements' crystals and molecules, whose runs had their own cutoff and k-meshes, with no correction. The electrons' responses are plain r²SCAN's. The spectrum is of independent electrons on a finer mesh, with the empty bands raised by HSE06's shift. Tauc's line is fitted where α is 30,000 to 200,000 per cm, and no gap is given where it ends well below the cells' lowest transitions. The index is at 633 nm, from ε∞ in a finite field, with that spectrum's dispersion.", "check_against_measurements": {"summary": "Against measurements on dense films and bulk glasses of oxides and oxynitrides, this method's mean error, and its root-mean-square error in a change, were: density 1% low and 5% (45 cases); Young's modulus 18% low and 21% (29 cases); index 1% high and 3% (34 cases); dielectric constant κ 3% low and 37% (76 cases); Tauc gap 13% low and 23% (31 cases, and 1 with no value). Over amorphous materials of all sorts, they were 1% high and 2% for 50 bond lengths, and 1% high and 13% for 53 coordination numbers. No formation energy or thermal conductivity was compared.", "properties": {"density": {"bar": "met", "least_change_taken_as_resolved": "12%"}, "Young's modulus": {"bar": "missed, with an error in a change of 21% (23% among films), against a bar of 11% and 64% for predicting no change", "least_change_taken_as_resolved": "26%"}, "refractive index": {"bar": "missed, with an error in a change of 4.1% among films, against a bar of 3.5% and 19% for predicting no change", "least_change_taken_as_resolved": "7%"}, "dielectric constant κ": {"bar": "missed, with an error in a change of 37% (45% among films), against a bar of 15% and 90% for predicting no change", "least_change_taken_as_resolved": "57%"}, "Tauc gap": {"bar": "missed, with an error in a change of 23%, against a bar of 9% and 39% for predicting no change", "least_change_taken_as_resolved": "26%"}, "mean bond length": {"bar": "missed, with an error in a change of 2.7% among films, against a bar of 2% and 22% for predicting no change", "least_change_taken_as_resolved": "4%"}, "mean coordination number": {"bar": "missed, with an error in a change of 13% (15% among films), against a bar of 10% and 69% for predicting no change", "least_change_taken_as_resolved": "17%"}}}, "atoms_in_the_cell": {"Al": 4, "Hf": 18, "O": 66, "Si": 12}, "density_g_per_cm3": 5.905, "youngs_modulus_gpa": 104.195, "mean_coordination": 5.118, "mean_bond_length_angstrom": 1.932, "formation_energy_ev_per_atom": -3.365, "static_dielectric_constant": 10.509, "refractive_index": 1.796, "tauc_gap_ev": 5.803, "bulk_modulus_gpa": 70.282, "shear_modulus_gpa": 41.581, "electronic_dielectric_constant": 3.157, "hse06_gap_between_levels_at_gamma_ev": 5.784, "failures": [], "structure_from_the_learned_potential": {"cubic_cell_side_angstrom": 11.019, "positions_angstrom": {"Al": [[5.875, 2.432, 9.574], [5.816, 8.313, 2.066], [10.791, 9.349, 1.334], [0.524, 9.426, 8.083]], "Hf": [[4.499, 2.704, 1.274], [6.185, 5.433, 0.64], [5.313, 5.404, 3.921], [1.363, 0.499, 10.689], [8.49, 7.174, 2.505], [0.415, 3.34, 6.772], [3.939, 3.589, 6.637], [2.195, 10.812, 2.811], [10.326, 6.872, 7.223], [0.67, 6.704, 10.257], [7.028, 0.03, 2.406], [4.278, 7.656, 9.954], [2.345, 0.946, 7.505], [1.529, 3.099, 3.618], [5.055, 1.573, 4.541], [3.248, 4.6, 9.404], [2.055, 6.057, 5.51], [10.142, 1.033, 4.999]], "O": [[0.592, 1.214, 6.577], [4.919, 8.434, 3.579], [10.332, 3.302, 8.409], [2.783, 0.828, 9.393], [1.459, 9.817, 1.107], [0.103, 7.655, 5.487], [7.186, 2.019, 8.548], [0.994, 4.756, 9.807], [6.241, 10.662, 4.302], [0.439, 2.228, 10.602], [7.948, 8.577, 9.276], [10.082, 8.297, 0.068], [6.249, 1.518, 6.136], [6.023, 3.478, 10.984], [7.47, 8.303, 6.631], [5.008, 5.679, 9.896], [8.026, 0.922, 0.925], [5.868, 1.687, 2.652], [9.973, 5.489, 2.134], [1.006, 6.738, 1.219], [3.356, 2.398, 3.124], [1.191, 4.127, 1.958], [4.961, 4.564, 2.023], [9.81, 2.736, 1.914], [5.23, 1.126, 10.703], [7.53, 8.964, 2.208], [10.783, 3.013, 4.837], [2.173, 3.837, 5.406], [7.756, 4.509, 1.663], [4.283, 8.216, 8.091], [5.118, 3.624, 4.942], [2.654, 6.589, 10.051], [3.274, 5.325, 7.298], [2.136, 3.009, 7.872], [4.68, 3.257, 8.498], [0.911, 5.785, 3.849], [3.604, 1.579, 6.104], [6.521, 6.59, 2.594], [10.311, 10.084, 5.015], [0.387, 10.582, 9.32], [9.836, 9.024, 7.55], [9.738, 6.591, 9.298], [4.554, 9.666, 6.054], [7.611, 10.674, 7.649], [0.905, 1.122, 3.48], [7.951, 6.805, 0.306], [8.907, 0.73, 3.268], [3.233, 0.612, 1.086], [10.467, 0.106, 1.19], [5.283, 7.439, 0.662], [2.759, 7.791, 5.946], [9.709, 4.225, 10.831], [5.429, 10.13, 1.43], [6.241, 6.186, 5.509], [3.25, 3.435, 10.97], [8.824, 1.526, 6.343], [3.947, 9.601, 10.432], [3.841, 10.867, 3.938], [0.843, 7.765, 8.513], [8.643, 6.017, 6.74], [8.435, 7.146, 4.426], [3.538, 5.87, 4.207], [10.264, 8.476, 2.849], [2.158, 9.862, 7.313], [1.472, 9.282, 3.81], [0.511, 5.38, 6.826]], "Si": [[9.386, 1.184, 1.735], [7.452, 1.23, 7.176], [0.641, 5.607, 2.296], [8.195, 9.211, 7.757], [7.631, 6.885, 5.825], [4.912, 9.727, 4.493], [4.468, 10.83, 0.267], [10.867, 3.54, 9.898], [3.446, 8.83, 6.895], [9.26, 4.161, 1.36], [8.827, 7.593, 10.224], [0.015, 8.822, 4.348]]}}, "structure_relaxed_by_dft": {"cubic_cell_side_angstrom": 10.985, "positions_angstrom": {"Al": [[5.87, 2.436, 9.553], [5.791, 8.297, 2.05], [10.778, 9.304, 1.343], [0.525, 9.401, 8.044]], "Hf": [[4.477, 2.68, 1.279], [6.143, 5.42, 0.632], [5.279, 5.399, 3.889], [1.352, 0.49, 10.667], [8.452, 7.108, 2.494], [0.409, 3.321, 6.761], [3.96, 3.592, 6.614], [2.191, 10.82, 2.811], [10.287, 6.844, 7.191], [0.66, 6.702, 10.236], [7.018, 0.009, 2.385], [4.268, 7.603, 9.908], [2.365, 0.959, 7.493], [1.504, 3.157, 3.616], [5.053, 1.575, 4.52], [3.187, 4.562, 9.37], [2.054, 6.031, 5.522], [10.137, 1.03, 4.97]], "O": [[0.621, 1.207, 6.546], [4.903, 8.408, 3.571], [10.275, 3.281, 8.386], [2.787, 0.82, 9.385], [1.475, 9.79, 1.103], [0.119, 7.582, 5.43], [7.188, 2.044, 8.527], [0.953, 4.746, 9.797], [6.243, 10.632, 4.284], [0.412, 2.215, 10.58], [7.921, 8.556, 9.236], [10.056, 8.265, 0.07], [6.263, 1.546, 6.104], [6.03, 3.467, 10.972], [7.424, 8.294, 6.594], [4.979, 5.645, 9.855], [8.009, 0.926, 0.913], [5.843, 1.669, 2.623], [9.971, 5.486, 2.109], [1.036, 6.747, 1.241], [3.317, 2.389, 3.114], [1.209, 4.097, 1.876], [4.912, 4.555, 2.009], [9.769, 2.74, 1.944], [5.226, 1.116, 10.654], [7.515, 8.927, 2.195], [10.742, 3.023, 4.832], [2.178, 3.804, 5.429], [7.734, 4.572, 1.74], [4.282, 8.178, 8.052], [5.108, 3.62, 4.899], [2.627, 6.56, 10.015], [3.267, 5.329, 7.261], [2.141, 3.016, 7.884], [4.669, 3.249, 8.477], [0.921, 5.589, 3.846], [3.625, 1.581, 6.098], [6.473, 6.588, 2.583], [10.28, 10.04, 5.014], [0.381, 10.538, 9.296], [9.806, 8.987, 7.509], [9.711, 6.562, 9.268], [4.553, 9.667, 6.047], [7.597, 10.664, 7.621], [0.886, 1.155, 3.476], [7.911, 6.78, 0.293], [8.885, 0.718, 3.265], [3.236, 0.623, 1.084], [10.449, 0.098, 1.206], [5.248, 7.413, 0.659], [2.747, 7.788, 5.901], [9.624, 4.199, 10.804], [5.409, 10.092, 1.413], [6.182, 6.165, 5.503], [3.236, 3.397, 10.921], [8.836, 1.547, 6.328], [3.917, 9.553, 10.389], [3.838, 10.841, 3.928], [0.844, 7.738, 8.472], [8.586, 6.002, 6.75], [8.393, 7.09, 4.416], [3.496, 5.846, 4.177], [10.231, 8.43, 2.843], [2.163, 9.84, 7.295], [1.471, 9.275, 3.787], [0.514, 5.352, 6.831]], "Si": [[9.367, 1.183, 1.734], [7.459, 1.256, 7.155], [0.673, 5.569, 2.267], [8.166, 9.195, 7.717], [7.577, 6.858, 5.817], [4.911, 9.701, 4.485], [4.449, 10.791, 0.242], [10.796, 3.525, 9.88], [3.443, 8.81, 6.867], [9.218, 4.16, 1.38], [8.796, 7.57, 10.185], [0.022, 8.788, 4.326]]}}, "run_times": ["melt and quench on the learned potential PET-MAD-S 1.6 (with VASP's single points, to correct its pressure), 6 runs (98 to 101 atoms): 7,375 to 7,866 s each on 4 vCPUs (AMD EPYC).", "r²SCAN+rVV10 relaxation in VASP, 6 runs (98 to 101 atoms): 298 to 510 s each on 16 vCPUs (AMD EPYC).", "r²SCAN response to a field in VASP, 4 runs (100 to 101 atoms): 689 to 1,424 s each on 16 vCPUs (AMD EPYC, Intel Xeon).", "r²SCAN+rVV10 force constants in VASP, 4 runs (100 to 101 atoms): 426 to 854 s each on 16 vCPUs (AMD EPYC, Intel Xeon).", "r²SCAN+rVV10 elastic constants in VASP, 6 runs (98 to 101 atoms): 769 to 1,124 s each on 16 vCPUs (AMD EPYC, Intel Xeon).", "HSE06 levels in VASP, 4 runs (100 to 101 atoms): 171 to 276 s each on 16 vCPUs (AMD EPYC).", "r²SCAN optical spectrum in VASP, 4 runs (100 to 101 atoms): 449 to 787 s each on 16 vCPUs (AMD EPYC).", "r²SCAN response to a field in VASP (again, by damped steps, as the Born charges had missed their sum rule) (100 atoms): 2,669 s on 16 vCPUs (AMD EPYC)."]}